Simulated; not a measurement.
{"formula": "InAlP2", "space_group": "P-4m2", "property": "a dopant's or impurity's charge states, levels and formation energy", "of": {"defect": "Sn on Al's site"}, "series": ["Guests on Al's site in InAlP2 (P-4m2)", "Sn on Al's site in different crystals"], "results": {"r²SCAN": {"method": {"name": "r²SCAN supercell at one k-point, searched from several starting structures in PBEsol, corrected for its size, and set against HSE06's band edges, with the energies of the states that are stable or nearly so from a larger supercell of 96 atoms", "program": "VASP 6.6.1 for the supercells and the alignment of the band edges, and our DFT code for the host's permittivities, gap in HSE06 and competing phases, with our own scripts for the search, the relaxations and the size correction", "known_error": "As it's run here, 16 levels of single donors were 0.12 eV from measured ones on average, or 39% of their mean depth. It gave no value for 4 more, which may be the harder ones. The tests of the method as it's run here weren't blind: the calculation, and our rules for which values count, were refined after results on those cases had been seen, though nothing was fitted to them. With earlier builds and no larger supercell, a blind test missed our pass mark on 20 donors, whose depths were 0.15 eV from measured ones on average (75% of the mean depth). Formation energies were checked only for 8 interstitial 3d metals in Si, and were 0.43 eV (16%) from measured ones on average, and mostly too low.", "formation_energies": "They are VASP's, all shifted by under 0.01 eV, which is our DFT code's difference from it on single points at a charge of +1, each with its own elements. That is because VASP's PAW files here are lighter."}, "values": {"host_band_gap_in_HSE06_eV": 2.27, "stable_charges": [1, 0], "further_charges_may_be_stable": true, "transition_levels": [{"charges": "+1/0", "above_valence_band_eV": null, "below_conduction_band_eV": null}], "formation_energy_with_fermi_level_at_valence_band_top_eV": {"+1": -0.96, "0": null, "-1": 3.26}, "formation_energy_with_fermi_level_in_mid_gap_eV": 0.17, "growth_for_these_energies": {"favours_the_defect": "most", "chemical_potentials_from_elements_at_0_K_eV": {"Sn": 0.0, "Al": -1.39}, "in_equilibrium_with": ["the phases into which the crystal would decompose, in its place", "solid SnP from our own calculations", "solid AlP from the Materials Project"]}, "unpaired_electrons": {"+1": 0, "0": 1}}, "bader_charges": {"method": "Bader's partition of r²SCAN's density in our DFT code, on VASP's structures and spins, in units of e. They are usually much smaller than formal charges.", "by_the_cell's_charge": {"+1": {"guest": 1.09, "atom_that_it_replaces": 2.2, "nearest_neighbours": [{"element": "P", "count": 4, "mean_charge": -1.21, "in_the_perfect_crystal": -1.59}]}}}, "second_code": {"method": "Our DFT code repeated the stable states in r²SCAN as single points on VASP's structures and spins, with its own PAW files and its own energies of the elements. It then searched each for a lower electronic state, with the spin free and the atoms held. The structures, the band edges, any change in a larger supercell and any hydrogen-like estimate are taken from the first calculation, so those aren't checked. For a localised carrier only the closed shell at its structure was repeated, since its energy is taken from that.", "formation_energy_from_the_elements_in_mid_gap": {"VASP_eV": 1.56, "dft_eV": 1.56, "difference_as_percent": -0.1}, "search_by_charge": {"+1": "It found no state more than 0.05 eV lower."}}}, "HSE06": {"method": {"name": "HSE06 supercell at one k-point, with the atoms relaxed from where r²SCAN left them after a search in PBEsol, and corrected for its size, with r²SCAN's changes of energy in a larger supercell of 96 atoms", "program": "Our DFT code, after the semilocal runs in VASP 6.6.1, with our own scripts for the search, the relaxations and the size correction", "known_error": "As it's run here, 19 levels of single donors were 0.10 eV from measured ones on average, or 32% of their mean depth. It gave no value for 1 more, which may be the harder ones. The tests of the method as it's run here weren't blind: the calculation, and our rules for which values count, were refined after results on those cases had been seen, though nothing was fitted to them. With an earlier build of VASP, no larger supercell and the atoms held, a blind test missed our pass mark on 20 donors, whose depths were 0.13 eV from measured ones on average (59% of the mean depth)."}, "values": {"host_band_gap_eV": 2.27, "stable_charges": [1, 0, -1], "further_charges_may_be_stable": true, "transition_levels": [{"charges": "+1/0", "above_valence_band_eV": 2.08, "below_conduction_band_eV": 0.19}, {"charges": "0/-1", "above_valence_band_eV": 2.2, "below_conduction_band_eV": 0.06}], "capture_of_a_carrier": {"charge_before": 0, "captures": "hole", "zero_phonon_line_eV": 2.08, "relaxation_energy_eV": 0.35, "mean_phonon_energy_meV": 36, "huang_rhys_factor": 9.7, "classical_barrier_to_nonradiative_capture_eV": 2.18, "emission_peak_if_radiative_eV": 1.73, "emission_width_at_300_K_eV": 0.34}}}, "DD-RSH-CAM": {"method": {"name": "DD-RSH-CAM supercell at one k-point, with the atoms relaxed from where r²SCAN left them after a search in PBEsol, and corrected for its size, with r²SCAN's changes of energy in a larger supercell of 96 atoms", "program": "Our DFT code, after the semilocal runs in VASP 6.6.1, with our own scripts for the search, the relaxations and the size correction", "known_error": "As it's run here, 20 levels of single donors were 0.15 eV from measured ones on average, or 50% of their mean depth, and mostly too deep. The tests of the method as it's run here weren't blind: the calculation, and our rules for which values count, were refined after results on those cases had been seen, though nothing was fitted to them. With an earlier build of VASP, no larger supercell and the atoms held, a blind test missed our pass mark on 17 donors, whose depths were 0.19 eV from measured ones on average (79% of the mean depth)."}, "values": {"host_band_gap_eV": 2.38, "stable_charges": [1, 0, -1], "further_charges_may_be_stable": true, "transition_levels": [{"charges": "+1/0", "above_valence_band_eV": 2.15, "below_conduction_band_eV": 0.23}, {"charges": "0/-1", "above_valence_band_eV": 2.27, "below_conduction_band_eV": 0.11}], "capture_of_a_carrier": {"charge_before": 0, "captures": "hole", "zero_phonon_line_eV": 2.15, "relaxation_energy_eV": 0.34, "mean_phonon_energy_meV": 36, "huang_rhys_factor": 9.4, "classical_barrier_to_nonradiative_capture_eV": 2.44, "emission_peak_if_radiative_eV": 1.81, "emission_width_at_300_K_eV": 0.33}}}}, "agreement": "The functionals r²SCAN, HSE06 and DD-RSH-CAM agree that this defect can turn positive (a donor level), but not on whether it can also turn negative (an acceptor level): in r²SCAN it is stable at a charge of +1 and 0; in HSE06 and DD-RSH-CAM at +1, 0 and −1. A level counts here however deep it is, and needn't dope the crystal. Further charges may be stable in each. Of the levels that can be compared, (+1/0) differs most: HSE06 and DD-RSH-CAM put it 92% and 90% of the way up their gaps, and differ by 2% of the gap. Levels that aren't settled in r²SCAN are left out of this comparison, and may differ more. These results aren't independent: the hybrids start from r²SCAN's structures and spins, or from each other's, and try no other charge, and r²SCAN takes HSE06's band edges.", "formation_energy_from_the_elements_in_mid_gap": {"about": "The guest comes from its element at 0 K, and any atom that it replaces returns to its own, so no compound limits their chemical potentials. The Fermi level is in the middle of HSE06's gap, and each method has its own lowest charge there. The elements have r²SCAN's structures and magnetic orders in each method, but for weak moments and moves worth under 0.05 eV, and any change that r²SCAN found in a larger supercell is added in each. Unless it's noted otherwise, the r²SCAN and rev-vdW-DF2 values are VASP's, shifted by our DFT code's difference from it on single points in r²SCAN. The HSE06 value comes from the same code and supercells as its levels, with no dispersion forces. The rev-vdW-DF2 value comes from single points in VASP on r²SCAN's structures and spins, at each charge within 0.5 eV of the lowest in r²SCAN. HSE06's and rev-vdW-DF2's formation energies haven't been checked against measurements.", "r²SCAN": {"program": "VASP, shifted towards our DFT code", "charge": 1, "energy_eV": 1.56}, "HSE06": {"program": "our DFT code", "charge": 1, "energy_eV": 1.55, "by_charge_with_fermi_level_at_valence_band_top_eV": {"+1": 0.41, "0": 2.49, "−1": 4.7}}, "rev-vdW-DF2": {"program": "VASP, shifted towards our DFT code", "charge": 1, "energy_eV": 1.58}, "agreement": {"on_the_sign": "they agree", "spread_eV": 0.03, "spread_as_percent_of_the_mean_size": 2}}, "explaining_quantities": {"about": "These are for the first supercell, and the charges that came out stable, except those whose energy is only an estimate. Each functional relaxes from the last one's structure, and stops once it's predicted to gain under 8 meV more (16 in r²SCAN, after its first step), so distances may be a few hundredths of an Å off its own minimum, or still the last one's. One k-point can split bonds that should be equal, by as much as 6% for a soft centre in a narrow gap, and so a splitting of that size doesn't show a real distortion. A guest's move off its site may be false too. Orbitals are Kohn–Sham ones at the supercell's one k-point, which misses the band edges, and count from that functional's own valence-band top with no correction for the cell's charge, so they aren't transition levels. The nearest atoms needn't all be bonded.", "host_band_edges_on_r²SCAN's_structure_with_the_mean_potentials_aligned": {"r²SCAN": {"valence_band_top_eV": 0.0, "conduction_band_bottom_eV": 1.92}, "HSE06": {"valence_band_top_eV": -0.27, "conduction_band_bottom_eV": 2.0}}, "host_static_permittivity_in_r²SCAN_principal_values": [10.9, 10.9, 11.0], "r²SCAN": {"moments_and_shares": "within VASP's atomic spheres", "nearest_atoms_of_the_replaced_atom_Å": {"P": [2.39, 2.39, 2.39, 2.39]}, "by_charge": {"+1": {"no_atom_moved_in_this_functional": true, "nearest_atoms_Å": {"P": [2.53, 2.53, 2.53, 2.53]}, "guest_off_its_site_Å": 0.01, "largest_move_of_a_host_atom_Å": 0.15, "the_cell's_moment_μB": 0, "highest_filled_orbital": {"eV": -0.45, "percent_on_the_guest": 1}, "lowest_empty_orbital": {"eV": 2.0, "percent_on_the_guest": 32}}, "0": {"is_settled": false, "nearest_atoms_Å": {"P": [2.59, 2.59, 2.61, 2.61]}, "guest_off_its_site_Å": 0.15, "largest_move_of_a_host_atom_Å": 0.3, "percent_of_the_trapped_carrier_on_the_guest": 34}}}, "HSE06": {"moments_and_shares": "Hirshfeld's and Voronoi's, in our DFT code", "nearest_atoms_of_the_replaced_atom_Å": {"P": [2.39, 2.39, 2.39, 2.39]}, "by_charge": {"+1": {"nearest_atoms_Å": {"P": [2.51, 2.51, 2.51, 2.51]}, "guest_off_its_site_Å": 0.0, "largest_move_of_a_host_atom_Å": 0.13, "the_cell's_moment_μB": 0, "highest_filled_orbital": {"eV": -0.49, "percent_on_the_guest": 0}, "lowest_empty_orbital": {"eV": 2.43, "percent_on_the_guest": 6}}, "0": {"nearest_atoms_Å": {"P": [2.58, 2.59, 2.6, 2.6]}, "guest_off_its_site_Å": 0.14, "largest_move_of_a_host_atom_Å": 0.29, "the_cell's_moment_μB": 1, "moment_on_the_guest_μB": 0.19, "highest_filled_orbital": {"eV": 1.77, "percent_on_the_guest": 20}, "lowest_empty_orbital": {"eV": 2.46, "percent_on_the_guest": 9}}, "-1": {"nearest_atoms_Å": {"P": [2.66, 2.66, 2.7, 2.72]}, "guest_off_its_site_Å": 0.41, "largest_move_of_a_host_atom_Å": 0.54, "the_cell's_moment_μB": 0, "highest_filled_orbital": {"eV": 1.58, "percent_on_the_guest": 20}, "lowest_empty_orbital": {"eV": 2.61, "percent_on_the_guest": 4}}}}, "DD-RSH-CAM": {"moments_and_shares": "Hirshfeld's and Voronoi's, in our DFT code", "nearest_atoms_of_the_replaced_atom_Å": {"P": [2.39, 2.39, 2.39, 2.39]}, "by_charge": {"+1": {"no_atom_moved_in_this_functional": true, "nearest_atoms_Å": {"P": [2.52, 2.52, 2.53, 2.53]}, "guest_off_its_site_Å": 0.01, "largest_move_of_a_host_atom_Å": 0.15, "the_cell's_moment_μB": 0, "highest_filled_orbital": {"eV": -0.48, "percent_on_the_guest": 0}, "lowest_empty_orbital": {"eV": 2.55, "percent_on_the_guest": 6}}, "0": {"nearest_atoms_Å": {"P": [2.58, 2.58, 2.59, 2.59]}, "guest_off_its_site_Å": 0.15, "largest_move_of_a_host_atom_Å": 0.29, "the_cell's_moment_μB": 1, "moment_on_the_guest_μB": 0.19, "highest_filled_orbital": {"eV": 1.77, "percent_on_the_guest": 19}, "lowest_empty_orbital": {"eV": 2.59, "percent_on_the_guest": 7}}, "-1": {"nearest_atoms_Å": {"P": [2.65, 2.65, 2.69, 2.71]}, "guest_off_its_site_Å": 0.42, "largest_move_of_a_host_atom_Å": 0.54, "the_cell's_moment_μB": 0, "highest_filled_orbital": {"eV": 1.58, "percent_on_the_guest": 20}, "lowest_empty_orbital": {"eV": 2.73, "percent_on_the_guest": 4}}}}}, "structure": {"host": {"relaxed_in": "r²SCAN", "relaxed_by": "our DFT code", "cell": {"a": 4.016, "c": 5.694}, "sites": [["In", "1a", 0, 0, 0], ["Al", "1c", 0.5, 0.5, 0.5], ["P", "2g", 0, 0.5, 0.2724]], "starting_structure": "a calculated one, made by putting other elements into a structure from the Materials Project or the Crystallography Open Database and relaxing it with the learned potential PET-OMat"}, "defect_in_r²SCAN": {"supercell_vectors_Å": [[-4.016, -8.033, -5.694], [4.016, -8.033, 5.694], [-8.033, 4.016, 5.694]], "the_16_nearest_atoms_from_the_guest_by_charge_Å": {"+1": [["P", 0.0, -2.11, 1.4], ["P", 0.0, 2.11, 1.4], ["P", -2.12, 0.0, -1.39], ["P", 2.12, 0.0, -1.38], ["Al", 0.0, 4.05, -0.02], ["Al", 0.0, -4.05, -0.02], ["Al", -4.06, -0.01, 0.02], ["Al", 4.06, 0.0, 0.04], ["In", 2.02, 2.05, -2.88], ["In", 2.01, -2.06, -2.88], ["In", -2.01, -2.05, -2.89], ["In", -2.01, 2.05, -2.89], ["In", -2.05, 2.01, 2.9], ["In", 2.06, -2.0, 2.9], ["In", -2.05, -2.02, 2.9], ["In", 2.06, 2.01, 2.9]], "0, not settled": [["P", -2.1, 0.0, -1.52], ["P", 2.1, 0.0, -1.52], ["P", 0.02, -2.28, 1.27], ["P", 0.01, 2.28, 1.27], ["In", -2.01, -2.05, 2.73], ["In", -2.02, 2.05, 2.73], ["In", 2.05, -2.04, 2.73], ["In", 2.04, 2.05, 2.73], ["Al", -4.04, 0.0, -0.16], ["Al", 4.04, 0.01, -0.13], ["Al", 0.02, -4.11, -0.15], ["Al", 0.01, 4.12, -0.15], ["In", -2.01, -2.03, -3.01], ["In", -2.0, 2.03, -3.02], ["In", 2.02, -2.03, -3.02], ["In", 2.02, 2.03, -3.02]]}}}, "notes": {"on all the methods": ["Charges from +1 to −1 were calculated, in a supercell of 48 atoms whose images lie 10.6 Å apart. There, at one mean-value k-point, away from Γ, VASP relaxed 33 defect structures with PBEsol, and then, with r²SCAN, the best at each charge that the defect held. A relaxation stops, often at its first step in the second functional, once it is predicted to gain under 4 meV more in the first or 8 meV in the second (16 after its first step), and that gain is counted. One that runs out of steps may have up to 50 meV left. The size correction (after Kumagai and Oba) uses a static permittivity of 10.9 to 11.0 by axis. Of the structures in PBEsol, 20 began from random distortions, at charges of +1, 0 and −1. Where PBEsol left other forms near the best there, the lowest few were relaxed in r²SCAN too. Last, two in PBEsol began from the best structure of a nearby charge. That stage found no clearly lower state that is counted.", "Only the nearest neighbours are listed, so longer bonds may be left out.", "Every value leaves out spin–orbit coupling, which in r²SCAN narrows the host's gap by 0.05 eV (3%).", "The host was relaxed with its symmetry kept. On a coarser k-mesh that both codes took, VASP's gap with the supercell's PAW files differs from our DFT code's in HSE06 by +0.003 eV (+0.1%), and in DD-RSH-CAM by +0.011 eV (+0.5%).", "DD-RSH-CAM's share of exact exchange comes from the electronic permittivity in r²SCAN, and wasn't made self-consistent. Fitted to the screening in the random-phase approximation on r²SCAN's bands, its inverse range is 1.22 Å⁻¹.", "The search can still miss a lower structure. In 91 settled defects of a random sample, twelve further random starting structures at each charge that they held lowered the least energy at some Fermi level by over 0.1 eV in 11, in r²SCAN's first supercell. The median of those falls was 0.4 eV (17% of the gap), and the largest 1.9 eV. Counting unstable charges too, 27 of 424 states fell by over 0.1 eV. This record's values include no such further random structures.", "To scale any error here, 0.1 eV is 4.4% of this crystal's gap in HSE06. The tests and other runs of ours that the methods' notes cite mostly used earlier builds of the programs."], "on r²SCAN": ["Aligned by the mean electrostatic potential, HSE06's valence-band top lies 0.27 eV below r²SCAN's, and its conduction-band bottom 0.08 eV above r²SCAN's, whose gap is 1.92 eV with the supercell's settings. Unless it is said below, a deep level stays put while those edges move, so its depth changes by that edge's shift.", "With r²SCAN, VASP also relaxed the states that are stable or nearly so in a larger supercell, of 96 atoms whose images lie 13.9 Å apart, and corrected them likewise. That changed their energies by −0.03 eV at +1, +0.01 eV at 0, +0.02 eV at 0 with the electron trapped and +0.02 eV at −1. The results include those changes, while the structures and the relaxation that follows a capture are the first cell's. Any other charge takes the change of the nearest one that was repeated without a trapped carrier. Counting from the valence-band top, the first cell alone gave (+1/0) at 1.79 eV. Not all of that is settled.", "It isn't known whether the defect can turn negative.", "At a charge of +1, it has 4 P at 2.53 Å, where Al had 4 P at 2.39 Å. At a charge of 0 the defect has the localised electron. 34% of its orbital is on one Sn, with 43% in all on four P nearby. The Sn's 4 bonds to P, of 2.53 Å, lengthen by 0.07 Å.", "These energies put the crystal 14 meV per atom above its competing phases of other formulas, which is within the functional's error, so it is taken as level with them, which narrows the chemical potentials' range or fixes them.", "The following capture's numbers are only for information, and aren't settled, since the energy of one of its two charges isn't. At a charge of 0 the defect can capture a hole from the valence-band top, which frees 1.84 eV. The atoms then move, by 2.7 amu^½ Å in mass-weighted distance, and give 0.37 eV to phonons, so the emission peaks at 1.47 eV. Of that relaxation, 0.06 eV is the correction for the cell's size, mostly for the ions' polarisation beyond it. The motion and its forces are only those within the cell. By the forces that set off that motion, the phonons' mean energy is 35 meV, and so the Huang–Rhys factor is 11. That makes the band 0.27 eV wide at half its height in the cold, and 0.35 eV at 300 K. The two states' parabolas cross 1.4 eV up, which is the classical barrier to capture without light. Any error in HSE06's gap passes into these energies.", "At a charge of 0 the electron is loosely trapped. In our tests such ones came out up to 1.1 eV deeper than in HSE06, so that charge's energy and levels aren't settled.", "These numbers aren't settled, and are only for information. With the Fermi level at the valence-band top, the formation energy came out at 0.88 eV at a charge of 0. A localised carrier's energy is from an orbital of the distorted cell without it, and moves with its band edge from r²SCAN to HSE06. Counted from the valence-band top, the runs put the level (+1/0) at 1.84 eV.", "With the Fermi level less than 0.96 eV above the valence-band top its energy is below zero, so it would form until it had pushed the Fermi level back.", "The chemical potentials rest on energies at 0 K in r²SCAN, by our DFT code, of the elements, the host and any competing phases, each relaxed within its symmetry and searched for lower magnetic states in small cells. Those phases were picked from lists of known and predicted crystals by earlier calculations and learned potentials' estimates, so one may have been missed. Unmeasured cells that seem to be only the host with a little of the guest weren't counted.", "The formation energy depends only on the difference between the two chemical potentials, and other pairs may give the same."], "on HSE06": ["Our DFT code then relaxed the perfect cell and four of the defect's structures in HSE06, on the same lattice. The perfect cell's atoms hardly moved. The valence-band top and the gap of 2.27 eV are HSE06's by our DFT code for the crystal's own cell, whose atoms were relaxed likewise, but on a k-mesh and with its symmetry kept. That hardly changed the gap.", "At each structure's end our DFT code searched for a lower electronic state, with the net spin free. The atoms were held in that search, so it can miss a state that is lower only once they have moved. For the states that count it found none more than 0.03 eV lower.", "With r²SCAN, VASP also relaxed the states that are stable or nearly so in a larger supercell, of 96 atoms whose images lie 13.9 Å apart, and corrected them likewise. That changed their energies by −0.03 eV at +1, +0.02 eV at 0 and +0.02 eV at −1. HSE06 wasn't run in that cell, and its energies at those charges are given the same changes. Any other charge takes the change of the nearest one that was repeated without a trapped carrier. Where its own electron is spread and not trapped, that state takes the change of the one without it.", "As the Fermi level rises through the gap, the defect's charge goes from +1 to 0, then −1. (+1/0) lies 2.08 eV above the valence-band top and 0.19 eV below the conduction-band bottom. (0/−1) lies 2.20 eV above the valence-band top and 0.06 eV below the conduction-band bottom.", "Counting from the valence-band top, the study from r²SCAN's energies, in the same gap, has (+1/0) at 1.84 eV. That study's energy at a charge of 0 isn't plain r²SCAN's, whose self-interaction tends to spread a carrier. The trapped electron's energy is taken from its orbital, as calculated in the same structure without that carrier. Not all of that study's levels are settled.", "At a charge of +1, it has 4 P at 2.51 Å, where Al had 4 P at 2.39 Å. At a charge of 0, with one unpaired electron and 51% of the atoms' spin on one Sn and two P, it has 4 P at 2.59 Å, where Al had 4 P at 2.39 Å. At a charge of −1, it has 4 P at 2.66 to 2.72 Å, where Al had 4 P at 2.39 Å, and lies 0.4 Å off the site.", "The defect's own relaxation in HSE06 gained 0.00 eV at +1, 0.01 eV at 0 and 0.01 eV at −1. With self-interaction taken out, the study in r²SCAN traps an electron 0.42 eV from the conduction-band bottom, at a charge of 0. Methods can differ by half an eV or more on such a carrier, even on one structure.", "At a charge of 0 the defect can capture a hole from the valence-band top, which frees 2.08 eV. The atoms then move, by 2.5 amu^½ Å in mass-weighted distance, and give 0.35 eV to phonons, so the emission peaks at 1.73 eV. Of that relaxation, 0.05 eV is the correction for the cell's size, mostly for the ions' polarisation beyond it. The motion and its forces are only those within the cell. By the forces that set off that motion, the phonons' mean energy is 36 meV, and so the Huang–Rhys factor is 9.7. That makes the band 0.26 eV wide at half its height in the cold, and 0.34 eV at 300 K. The two states' parabolas cross 2.2 eV up, which is the classical barrier to capture without light. Any error in HSE06's gap passes into these energies. Stiff modes rule the phonons' mean energy, so the Huang–Rhys factor is a lower bound. This hybrid's light, as it's calculated here, wasn't checked against measurement.", "No starting structure put a second electron into the first one's distortion, so a state with two may lie lower than any here, which would deepen its level or add one.", "The charge 0 is stable by only 0.06 eV, which is within this method's error, so it may not be stable at all. The level (0/−1) lies so near the conduction-band bottom that the charge −1 may not be stable."], "on DD-RSH-CAM": ["Our DFT code then relaxed the perfect cell and four of the defect's structures in DD-RSH-CAM, on the same lattice. The perfect cell's atoms moved by up to 0.01 Å, which gained 0.00 eV, and the defect's structures were given the same moves beforehand. The valence-band top and the gap of 2.38 eV are DD-RSH-CAM's by our DFT code for the crystal's own cell, whose atoms were relaxed likewise, but on a k-mesh and with its symmetry kept. That hardly changed the gap. DD-RSH-CAM's share of exact exchange falls from 100% at short range to 12% at long range, which is the inverse of the crystal's electronic permittivity, and is half way between at 0.4 Å.", "At each structure's end our DFT code searched for a lower electronic state, with the net spin free. The atoms were held in that search, so it can miss a state that is lower only once they have moved. For the states that count it found none more than 0.03 eV lower.", "With r²SCAN, VASP also relaxed the states that are stable or nearly so in a larger supercell, of 96 atoms whose images lie 13.9 Å apart, and corrected them likewise. That changed their energies by −0.03 eV at +1, +0.02 eV at 0 and +0.02 eV at −1. DD-RSH-CAM wasn't run in that cell, and its energies at those charges are given the same changes. Any other charge takes the change of the nearest one that was repeated without a trapped carrier. Where its own electron is spread and not trapped, that state takes the change of the one without it.", "As the Fermi level rises through the gap, the defect's charge goes from +1 to 0, then −1. (+1/0) lies 2.15 eV above the valence-band top and 0.23 eV below the conduction-band bottom. (0/−1) lies 2.27 eV above the valence-band top and 0.11 eV below the conduction-band bottom.", "Counting from the valence-band top, the study from r²SCAN's energies, in HSE06's gap of 2.3 eV, has (+1/0) at 1.84 eV. That puts (+1/0) 0.42 eV below HSE06's conduction-band bottom. That study's energy at a charge of 0 isn't plain r²SCAN's, whose self-interaction tends to spread a carrier. The trapped electron's energy is taken from its orbital, as calculated in the same structure without that carrier. Not all of that study's levels are settled.", "At a charge of +1, it has 4 P at 2.53 Å, where Al had 4 P at 2.39 Å. At a charge of 0, with one unpaired electron and 50% of the atoms' spin on one Sn and two P, it has 4 P at 2.59 Å, where Al had 4 P at 2.39 Å. At a charge of −1, it has 4 P at 2.65 to 2.71 Å, where Al had 4 P at 2.39 Å, and lies 0.4 Å off the site.", "The defect's own relaxation in DD-RSH-CAM gained 0.00 eV at +1, 0.01 eV at 0 and 0.01 eV at −1. With self-interaction taken out, the study in r²SCAN traps an electron 0.42 eV from the conduction-band bottom, at a charge of 0. Methods can differ by half an eV or more on such a carrier, even on one structure.", "At a charge of 0 the defect can capture a hole from the valence-band top, which frees 2.15 eV. The atoms then move, by 2.6 amu^½ Å in mass-weighted distance, and give 0.34 eV to phonons, so the emission peaks at 1.81 eV. Of that relaxation, 0.05 eV is the correction for the cell's size, mostly for the ions' polarisation beyond it. The motion and its forces are only those within the cell. By the forces that set off that motion, the phonons' mean energy is 36 meV, and so the Huang–Rhys factor is 9.4. That makes the band 0.26 eV wide at half its height in the cold, and 0.33 eV at 300 K. The two states' parabolas cross 2.4 eV up, which is the classical barrier to capture without light. Any error in DD-RSH-CAM's gap passes into these energies. Stiff modes rule the phonons' mean energy, so the Huang–Rhys factor is a lower bound. This hybrid's light, as it's calculated here, wasn't checked against measurement.", "No starting structure put a second electron into the first one's distortion, so a state with two may lie lower than any here, which would deepen its level or add one.", "The charge 0 is stable by only 0.06 eV, which is within this method's error, so it may not be stable at all. The level (0/−1) lies so near the conduction-band bottom that the charge −1 may not be stable."]}, "run_times": ["HSE06 single point, with a search for lower states, in our DFT code, 2 runs (48 atoms): 33 to 66 s each on 8 vCPUs (AMD EPYC).", "HSE06 relaxation, with a search for lower states, in our DFT code, 5 runs (48 atoms): 31 to 1,092 s each on 8 vCPUs (AMD EPYC, Intel Xeon).", "HSE06 band edges of the host in our DFT code (4 atoms): 3 s on 16 vCPUs (AMD EPYC).", "HSE06 relaxation of the host's own cell in our DFT code (4 atoms): 10 s on 8 vCPUs (Intel Xeon).", "HSE06 band edges of the host in our DFT code (4 atoms): 5 s on 8 vCPUs (AMD EPYC).", "DD-RSH-CAM single point, with a search for lower states, in our DFT code, 2 runs (48 atoms): 74 to 85 s each on 8 vCPUs (AMD EPYC).", "DD-RSH-CAM relaxation, with a search for lower states, in our DFT code, 5 runs (48 atoms): 56 to 1,168 s each on 8 vCPUs (AMD EPYC, Intel Xeon).", "DD-RSH-CAM band edges of the host in our DFT code (4 atoms): 5 s on 16 vCPUs (AMD EPYC).", "DD-RSH-CAM relaxation of the host's own cell in our DFT code (4 atoms): 28 s on 8 vCPUs (Intel Xeon).", "DD-RSH-CAM band edges of the host in our DFT code (4 atoms): 12 s on 8 vCPUs (Intel Xeon).", "HSE06 single point of a reference in our DFT code, 2 runs (1 to 2 atoms): 11 to 12 s each on 8 vCPUs (AMD EPYC).", "r²SCAN single point, with a search for lower states, in our DFT code, 3 runs (48 atoms): 23 to 67 s each on 8 vCPUs (AMD EPYC, Intel Xeon).", "r²SCAN single point of a reference in our DFT code, 2 runs (1 to 2 atoms): 5 to 7 s each on 8 vCPUs (AMD EPYC, Intel Xeon)."]}